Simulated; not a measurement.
{"formula": "Mg4Cu2In3", "space_group": "C2/m", "property": "orbital make-up of the electronic states", "method": {"name": "r²SCAN, with Löwdin's projections of the states", "program": "our DFT code", "known_error": "In our tests on 61 crystals, our DFT code and VASP agreed within 0.05 eV on a centre and 1 point on a share nine times in ten, but another choice of orbitals often changes a share by 10 to 60% of itself, and typically moves a centre by 0.1 eV, or by 0.3 for an early metal's d and 0.7 for a metal's p."}, "notes": ["Our DFT code projects the states on free atoms' orbitals, made orthogonal by Löwdin's method, and our own script averages over energy, so counts and shares are approximate.", "A shell's centre is the mean energy of the middle 80% of its filled states, over all its element's atoms, and its marks are the means around their 10% and 90% points. Its count includes its share of the bonds, so a formally empty shell has one too.", "Energies are from the Fermi level, and states are counted down to −12 eV, or −17 for In 5s and In 5p. A shell may have gaps between its marks, so its centre is a mean and needn't be a level. Weight in a distant band can pull a mark far out, and the centre too.", "Densities of states are of both spins, and are converged to about 5%, except beside narrow peaks and in dips. Those at the Fermi level are averaged over about 0.1 eV, so beside a steep edge they take in its tail.", "The rest of the states lies in shells that aren't named, such as most elements' outer s, or in no orbital, as between the atoms. Most metals' empty p shells aren't projected on, so their neighbours' counts and shares take in part of that weight.", "These states are calculated without spin–orbit coupling, which would split In 5p."], "structure": {"cell": {"a": 14.016, "b": 4.438, "c": 5.806, "beta": 93.43}, "sites": [["Mg", "4i", 0.2131, 0, 0.1539], ["Mg", "4i", 0.4143, 0, 0.65], ["Cu", "4i", 0.4062, 0, 0.1269], ["In", "2a", 0, 0, 0], ["In", "4i", 0.1563, 0, 0.6477]], "relaxed_in": "r²SCAN", "starting_structure": "a calculated one from the Alexandria database"}, "values": {"filled_shells": {"Cu 3d": {"electrons_per_atom": 9.8, "centre_eV": -3.53, "lower_mark_eV": -4.1, "upper_mark_eV": -2.9}, "In 5s": {"electrons_per_atom": 1.5, "centre_eV": -5.76, "lower_mark_eV": -8.5, "upper_mark_eV": -1.7}, "In 5p": {"electrons_per_atom": 3.0, "centre_eV": -2.94, "lower_mark_eV": -6.4, "upper_mark_eV": -0.6}}, "states_at_the_fermi_level_per_eV_per_atom": 0.3, "mean_states_per_eV_per_atom_in_ranges_from_the_fermi_level": {"−1.5 to 0 eV": 0.33, "−0.3 to 0 eV": 0.31, "0 to 0.3 eV": 0.28, "0 to 1.5 eV": 0.32}, "shares_at_the_fermi_level_percent": {"In 5p": 51, "In 5s": 8, "Cu 3d": 5, "the rest": 36}, "states_at_the_fermi_level_per_eV_per_atom_of_its_element": {"Cu 3d": 0.068, "In 5s": 0.072, "In 5p": 0.46}}, "ground_state": {"method": "r²SCAN", "program": "our DFT code", "energy_above_hull_meV_per_atom": 52, "magnetic_order": "none"}, "notes_on_the_results": {"notes": ["Within 1.5 eV of the Fermi level the density of states, per eV and atom and averaged over about 0.1 eV, is highest (0.40) at −1.40 eV. Within 1.5 eV of the Fermi level it is lowest (0.27) at −0.50 eV."]}, "run_times": {"this_property": ["Our DFT code, r²SCAN single point with density of states (9 atoms, 486 k-points, 3,072-point k-mesh for the density of states): 63 s on 16 vCPUs (AMD EPYC)."]}}